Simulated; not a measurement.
{"step": "cyclo[CH(SiH)CHCHCHCH]* → (Cp)* + SiH*", "abbreviations": {"Cp": "cyclopentadienyl, C5H5"}, "face": "PtSi(011)", "about": "Part of a network of reactions for the thermal atomic layer deposition of PtSi on itself. The slab was cut from the crystal at rev-vdW-DF2's lattice (a = 5.657, b = 3.626, c = 5.967 Å), and is 8.2 Å thick, with its lowest 50% of atoms held and Si outermost. In rev-vdW-DF2 it had the lowest surface energy of 37 endings of 9 low-index faces that aren't polar, each in its smallest cell, at chemical potentials midway between those of the film's equilibria with its two neighbouring solids. In rev-vdW-DF2's tests of this slab with Cl, CO and an adatom, a finer k-mesh than the energies' moved an energy of adsorption by up to 0.02 eV (1.4%), and more held layers by 0.11 eV (9.7%), where the percentages are of those energies' mean size.", "method": "Plane-wave PAW DFT in our DFT code. rev-vdW-DF2 made the structures and vibrations, from starts that learned potentials proposed, and r²SCAN+rVV10, optB88-vdW and RPBE are single points on those structures. optB88-vdW is close kin to rev-vdW-DF2, so their agreement shows little, and RPBE has no dispersion, so it binds large fragments too weakly. A star marks what is adsorbed. Each fragment is alone in its cell on a clean face, where a film that grows is crowded and rough. Energies are electronic, with no zero-point energy unless they say so. The slab is Pt48Si48, with its lowest 48 atoms held, in a cell of 1.58 nm² by 25 Å, with a dipole correction. Its k-mesh is 2×2 shifted for structures and 2×2 shifted for energies, which are extrapolated from a Gaussian smearing of 0.2 eV. Each energy had a search for lower electronic states. rev-vdW-DF2's also tested for a magnet, and the other methods have spin only where it found one. Wavenumbers are with the slab held still, so by the reduced mass the stretch of a bond to one of its atoms is too low, by up to about half where that atom is much the lighter. Reactants and products are each at their lowest found, and apart, from runs that aren't among those timed here. Atoms count as bonded within 1.22 times the sum of their covalent radii plus 0.1 Å, and hollows of different stacking aren't told apart.", "search": "The learned potential PET-MAD began 18 scans and 40 guesses with the bonds half made, and refined the lowest, which it also tried at 24 other places. Another learned potential climbed from 32 copies of the lowest tops. DFT tried 3 of the lowest paths, and a lower one may exist. Moves between sites and conformers are taken to be faster than the step. One calculator jumped between all these structures, which is the likely cause of any warning on its trajectory's energy.", "known_errors": ["Against 15 barriers of small molecules on Ru, Rh, Ir and NiAl, derived from measurements (three are those of functionals that match molecular beams, one of them RPBE), the mean absolute error was 0.41 eV (46% of the mean size) in rev-vdW-DF2, 0.50 (55%) in r²SCAN+rVV10, 0.35 (39%) in optB88-vdW and 0.16 (18%) in RPBE. On average rev-vdW-DF2 put the 7 from the gas 0.56 eV (77%) too low, the 5 splittings on the surface 0.29 eV (31%) too low and the 3 recombinations 0.28 eV (22%) too high. In rev-vdW-DF2, 29 differences between them of over 0.2 eV (0.87 on average) were 58% off, and 86% had the right sign. So rev-vdW-DF2 missed our pass mark (0.2 eV and 25%, with differences under 50% off and 85% right in sign). RPBE met it. Trends between faces are barely tested. No measured case had a halogen, a precursor or a large ligand, or was on Mo or a silicide.", "A random 162 steps were searched again on PET-MAD alone, about three times as hard and from another seed. In rev-vdW-DF2 its top was over 0.1 eV lower (about 14% of a typical barrier) in 24, and that much higher in 11. Only 10 of the lower ones were converged saddles that lead to the products, and those were at most 0.5 eV lower.", "As a test of the program alone, VASP made r²SCAN+rVV10 single points on the same structures for 1099 steps of smaller fragments without spin. Its barriers differed from our DFT code's by a mean 0.004 eV (0.6% of their mean size), and by at most 0.03."], "outcome": "The top is a saddle that was converged on DFT's forces, with a negative curvature along its mode. DFT relaxations from its two sides gave the structures before and after it. Those could stop at 0.05 eV/Å, so either may be a shelf and no true minimum.", "top_above_the_reactants_eV": {"rev-vdW-DF2": 0.79, "r²SCAN+rVV10": 0.93, "optB88-vdW": 0.78, "RPBE": 0.73, "range": "0.20 eV, 25% of their mean size (0.15 eV without RPBE)"}, "reaction_energy_eV": {"rev-vdW-DF2": 0.37, "r²SCAN+rVV10": 0.42, "optB88-vdW": 0.46, "RPBE": 0.32, "range": "0.14 eV, 36% of their mean size (0.09 eV without RPBE)", "signs": "agree"}, "rates": {"about": "By transition-state theory, at kT/h over the highest in free energy of the top and the two sides, with no tunnelling, diffusion or count of equivalent paths. Where two fragments meet, a constant is per site, and is to be multiplied by both coverages. The adsorbate's atoms vibrate harmonically on a rigid slab, with imaginary modes and those under 50 cm⁻¹ raised to that, which understates the entropy of what is loosely bound.", "°C": [200, 300, 400], "forward": {"rev-vdW-DF2_zero_point_change_to_the_top_eV": -0.06, "rev-vdW-DF2_prefactor_over_the_top_at_300_°C_per_s": "4.0e+13", "log10_rate_constant_per_s": {"rev-vdW-DF2": [5.7, 7.2, 8.2], "r²SCAN+rVV10": [4.2, 5.9, 7.1], "optB88-vdW": [5.8, 7.3, 8.3], "RPBE": [6.3, 7.7, 8.6], "range": [2.1, 1.8, 1.5], "range_without_RPBE": [1.6, 1.4, 1.2]}}, "backward": {"rev-vdW-DF2_zero_point_change_to_the_top_eV": -0.01, "rev-vdW-DF2_prefactor_over_the_top_at_300_°C_per_s": "1.6e+13", "log10_rate_constant_per_s": {"rev-vdW-DF2": [8.9, 9.7, 10.3], "r²SCAN+rVV10": [7.9, 8.8, 9.5], "optB88-vdW": [9.9, 10.5, 11.0], "RPBE": [8.9, 9.7, 10.3], "range": [2.0, 1.7, 1.5], "range_without_RPBE": [2.0, 1.7, 1.5]}}}, "in_rev-vdW-DF2": {"apart": {"cyclo[CH(SiH)CHCHCHCH]*": "Si to 2 Pt and 1 Si; C to 1 Si (×2)", "(Cp)*": "C to 1 Si (×2); C to 1 Pt", "SiH*": "Si to 2 Pt and 1 Si"}, "along_the_path": {"before": {"eV_against_the_top_on_the_structures_mesh": -0.78, "parting_Si1–C3_Å": 1.98, "bonded": "Si to 2 Pt and 1 Si; C to 1 Si (×2)"}, "top": {"eV_against_the_top_on_the_structures_mesh": 0.0, "parting_Si1–C3_Å": 3.31, "bonded": "Si to 2 Pt and 1 Si; C to 1 Si (×2)"}, "after": {"eV_against_the_top_on_the_structures_mesh": -0.24, "parting_Si1–C3_Å": 3.95, "bonded": "Si to 2 Pt and 1 Si; C to 1 Si"}}, "at_the_top": {"bonds_to_the_slab_Å": {"Si1–Si(s)": [2.4], "Si1–Pt(s)": [2.43, 2.47], "C9–Si(s)": [1.95], "C11–Si(s)": [2.35]}, "own_bonds_Å": {"Si1–H2": 1.51, "C3–C5": 1.42, "C5–C7": 1.37, "C7–C9": 1.49, "C3–C11": 1.41, "C9–C11": 1.52}, "bader_charge_e": -0.09, "bader_charges_e": {"Si1": 1.14, "C3": -0.04, "C5": -0.02, "C7": -0.04, "C9": -0.58, "C11": -0.19}, "work_function_eV": {"clean": 5.07, "with_it": 4.49}, "d_band_centre_of_the_bonded_atoms_when_clean_eV": -3.4, "largest_move_of_a_slab_atom_Å": 0.42, "wavenumbers_cm-1": "66i 68 94 156 171 246 273 282 290 466 538 577 637 729 767 787 798 837 903 913 947 977 1042 1055 1089 1162 1249 1347 1376 1475 2038 2923 3077 3101 3112 3129", "structure_Å": "Si1 0.00 0.00 0.86; H2 0.28 0.87 2.06; C3 0.46 -2.73 2.67; H4 0.98 -1.89 3.12; C5 -0.96 -2.86 2.56; H6 -1.68 -2.10 2.83; C7 -1.26 -4.10 2.06; H8 -2.26 -4.49 1.86; C9 -0.01 -4.86 1.77; H10 0.07 -5.80 2.35; C11 1.09 -3.88 2.14; H12 2.04 -4.25 2.54; Pt(s) -0.30 1.27 -1.24; Pt(s) 1.68 -0.85 -0.67; Si(s) -2.24 -0.02 0.01; Si(s) 0.05 -5.44 -0.09; Si(s) 2.16 -3.09 0.20"}}, "run_times": ["a search for a fragment's poses with the learned potential PET-MAD (108 atoms): 682 s on 16 vCPUs (Intel Xeon).", "a search for a step's saddles with the learned potential PET-MAD (108 atoms): 913 s on 16 vCPUs (Intel Xeon).", "rev-vdW-DF2 search for a saddle and its ends in our DFT code, with the learned potential PET-MAD choosing the steps, 2 runs (108 atoms): 684 to 1,393 s each on 16 vCPUs (AMD EPYC).", "rev-vdW-DF2 relaxation of a slab in our DFT code (96 atoms): 43 s on 16 vCPUs (AMD EPYC).", "rev-vdW-DF2 single point on a slab in our DFT code, with a search for lower electronic states, 3 runs (96 to 108 atoms): 25 to 385 s each on 16 vCPUs (AMD EPYC, Intel Xeon).", "r²SCAN+rVV10 single point on a slab in our DFT code, with a search for lower electronic states, 2 runs (96 to 108 atoms): 137 to 197 s each on 16 vCPUs (AMD EPYC).", "optB88-vdW single point on a slab in our DFT code, with a search for lower electronic states, 2 runs (96 to 108 atoms): 42 to 126 s each on 16 vCPUs (AMD EPYC, Intel Xeon).", "RPBE single point on a slab in our DFT code, with a search for lower electronic states, 2 runs (96 to 108 atoms): 25 to 33 s each on 16 vCPUs (AMD EPYC).", "searches for saddles and their ends with a learned potential, and not DFT (108 atoms): 28 s on one shared H100.", "rev-vdW-DF2 force constants of an adsorbate by finite differences in our DFT code, 2 runs (108 atoms): 726 to 2,149 s each on 16 vCPUs (AMD EPYC, Intel Xeon)."]}